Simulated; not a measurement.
{"formula": "LaAu3Ge", "space_group": "Cm", "property": "optical response and colour of a metal", "method": {"name": "r²SCAN", "program": "dft", "known_error": "In our tests on 21 metals, its reflectance near 633 nm missed the measured one by 4 percentage points in the median, but by 19 to 28 in copper, TiN and AuAl₂, and in an earlier test by 38 in VN."}, "notes": ["The spectrum is that of independent particles, without local fields or spin–orbit coupling. The free electrons' damping isn't calculated, but taken as 0.1 eV. The transitions between bands are smeared by 0.1 eV, and their lifetimes, which would smooth peaks and dips, are left out.", "A reflectance is a flat surface's at normal incidence, and the colour is that of its mirror reflection in daylight. They and ε are means over polarisations. The film is free-standing and has that mean ε, and the sunlight is AM1.5G. The sphere is far smaller than the wavelength, and a value for a range is a mean over photon energy.", "r²SCAN puts the filled d bands of Au too high, so any transitions from them begin too low, in a true metal by some tenths of an eV. r²SCAN misplaces the f levels of La, so the transitions from or to them are unreliable.", "The lowest plasmon is taken as the first energy at which ε₁ rises through zero with an ε₂ under 2, or under 5 if that zero is sharp. The strongest peak of energy loss can lie far higher. Over 8 eV ε₁ often grazes zero, so the plasmon can be many eV wide, and another zero could have counted. Its energy hasn't been tested against measurement."], "caution": "The crystal's structure or ground state is in some doubt; see the notes after the results.", "values": {"unscreened_plasma_energy_of_free_electrons_eV": 4.47, "least_unscreened_plasma_energy_over_polarisations_eV": 4.28, "polarisation_of_plasmon_and_onset": "none, as they are those of the mean ε", "lowest_plasmon_eV": 11.19, "interband_onset_eV": null, "reflectance_percent": {"450 nm": 49, "550 nm": 58, "633 nm": 64, "650 nm": 66}, "permittivity_at_633_nm": {"ε1": -8.9, "ε2": 15}, "interband_ε2": {"0.5 eV": 31, "0.75 eV": 35, "1 eV": 33, "1.25 eV": 37, "1.5 eV": 34, "2 eV": 14, "3 eV": 8.3, "5 eV": 7.7}, "plasmonic_quality_−ε1/ε2_at_633_nm": 0.59, "colour_CIELAB": {"L*": 81, "a*": -1, "b*": 8, "C*": 8}, "sunlight_absorbed_by_an_opaque_piece_percent": 39, "daylight_through_a_10_nm_film_percent": 29, "width_of_hyperbolic_range_eV": 0.0, "absorption_of_a_small_sphere_in_water_um2_per_um3": {"400 to 700 nm": 23, "700 to 1350 nm": 4.1}, "mean_interband_ε2_from_800_to_2500_nm": 34}, "structure": {"cell": {"a": 6.564, "b": 6.557, "c": 6.027, "beta": 123.1}, "sites": [["La", "2a", 0, 0, 0], ["Au", "2a", 0.3724, 0, 0.7926], ["Au", "4b", 0.4962, 0.2218, 0.4816], ["Ge", "2a", 0.6748, 0, 0.2741]], "relaxed_in": "r²SCAN", "starting_structure": "a calculated one from the Alexandria database"}, "ground_state": {"method": "r²SCAN", "program": "dft", "energy_above_hull_meV_per_atom": 34, "magnetic_order": "none"}, "notes_on_the_results": {"notes": ["The free electrons' plasma energy is 4.47 eV (4.7 at 60° from c, 4.4 at 26° from a and 4.3 along b). The mean ε₁ first rises through zero at 0.95 eV, but with an ε₂ of 34 that is too damped to count as a plasmon. The lowest zero that is sharp, or has little loss, is the plasmon at 11.19 eV.", "Up to 8 eV, the mean ε₂ of the transitions between bands has a local peak of 37 at 1.2 eV. It is already over 1 at 0.3 eV, the lowest energy that is looked at, so no onset is given. A clear window, in which it stays under 1 just above the plasmon, is looked for only where the plasmon lies under 5 eV.", "The absorption of a small sphere of it in water has no strong, clear peak between 0.5 and 5 eV, but rises to 61 μm² per μm³ by 5 eV. The sphere's plasmon needs ε₁ near −3.5 and a small ε₂.", "From 3.89 eV to 5.25 eV, ε₁ is negative for one polarisation and positive for another, and that is the widest of several such stretches. But to count as hyperbolic it has to be larger in size than ε₂ in both, and no such range is 0.05 eV wide. Within that stretch it comes nearest at 4.76 eV, where ε is −1.8 + 8.2i along a and 1.8 + 8.3i perpendicular to the ab plane.", "The remaining notes are on the crystal's structure and ground state.", "The crystal's relaxation moved far from the starting structure."]}, "run_times": {"this_property": ["r²SCAN single point with independent-particle optics (5 atoms, 600 k-points, 44 empty bands, k·p interpolation between the k-points): 42 min on 4 vCPUs (AMD EPYC)."]}}